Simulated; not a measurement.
{"formula": "K2BaYF8", "space_group": "I-4m2", "property": "plasma frequency and Fermi velocity", "method": {"name": "r²SCAN", "program": "The DFT code and BoltzTraP2 26.3.1", "known_error": "In our tests on 28 metals, its plasma frequencies missed the measured ones by 13% in the median and were mostly too high, most of all in the magnets Fe and FeSn, at 1.7 and 2.6 times the measured."}, "notes": ["BoltzTraP2 interpolated the bands from 288 irreducible k-points. The sums over the Fermi surface are at 300 K, without spin–orbit coupling. The plasma frequency is Drude's, unscreened. All electrons are taken to have one mean free path λ, which isn't calculated. Correlations that make electrons heavier are left out.", "These are the figures of the magnetic order that is given, and can change much with that order.", "The remaining notes are on the crystal's structure and ground state.", "r²SCAN can give a metal moments that are too large, or that the real one lacks, and can choose the wrong order."], "caution": "The crystal's structure or ground state is in some doubt; see the notes after the results.", "structure": {"cell": {"a": 6.036, "c": 11.531}, "sites": [["K", "2a", 0, 0, 0], ["K", "2c", 0, 0.5, 0.25], ["Ba", "2b", 0, 0, 0.5], ["Y", "2d", 0, 0.5, 0.75], ["F", "16j", 0.2184, 0.2778, 0.6371]], "relaxed_in": "r²SCAN", "starting_structure": "a calculated one from the Alexandria database"}, "values": {"plasma_frequency_eV": 0.3, "rms_fermi_velocity_1e5_m_per_s": 0.35, "resistivity_times_mean_free_path_1e-16_ohm_m2": 204, "lowest_plasma_frequency_eV": 0.29, "highest_plasma_frequency_eV": 0.33, "resistivity_times_mean_free_path_along_best_axis_1e-16_ohm_m2": 196, "resistivity_times_mean_free_path_along_worst_axis_1e-16_ohm_m2": 207, "spin_polarisation_of_current_percent": -100}, "ground_state": {"method": "r²SCAN", "program": "dft", "energy_above_hull_meV_per_atom": 76, "magnetic_order": "ferromagnetic", "kind_of_order_is_decided_in_this_method": false}, "notes_on_the_results": {"notes": ["The plasma frequency is 0.29 eV in the ab plane and 0.33 along c, with a root mean square of 0.30.", "The resistivity times λ is 207 × 10⁻¹⁶ Ω m² in the ab plane and 196 along c, with a harmonic mean of 204.", "The mean plasma frequency is 0.00 eV for the majority spin and 0.30 eV for the minority spin, which add in squares. In these sums the two spins have 0.00 and 0.50 states per eV and atom. With one relaxation time, the current's spin polarisation is 100%, in favour of the minority spin.", "The remaining notes are on the crystal's structure and ground state.", "The magnetic order is undecided, since a rougher run with opposed spins, which are slight within the atomic spheres, ended near or below parallel spins and wasn't followed up.", "The ground state's Fermi level lies about 0.2 eV below a gap of about 7.3 eV, with 1 hole between them for every 12 atoms. The crystal's carriers and moments are those of holes in its anions' p bands. A functional without exact exchange spreads such holes too far, and so can a hybrid on the same symmetric structure. A real crystal would probably trap them, on single anions or in bonds between two, and not be a magnetic metal."]}, "run_times": {"this_property": ["r²SCAN single point with band energies, 5 runs (12 atoms, 432 k-points, spin-polarised): from 16 s (bands at 100 k-points) to 82 s (bands at 320 k-points) on 16 vCPUs, summing to 3.8 min.", "BoltzTraP2, band interpolation and Boltzmann transport, 3 runs (12 atoms, 15 bands): from 5 s (46 irreducible k-points) to 6 s (288 irreducible k-points) on 4 vCPUs (Intel Xeon), summing to 16 s.", "Together these used 62 vCPU-minutes."]}}